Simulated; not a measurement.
{"property": "binding energies and charge levels of a defect pair", "host": "fluorite CaF₂", "formula": "CaF2", "space_group": "Fm-3m", "defect": "Na on a site of Ca next to Na on a site of Ca", "symbol": "Na_Ca–Na_Ca", "method": "The defects' values and the gaps are calculated by DFT, and not measured. The main ones are the hybrid HSE06's, with PBE0's and r²SCAN's beside them where those were obtained. The program is the DFT code, a plane-wave PAW code, at 420 eV, with one mean-value k-point in each supercell. In every functional the cell is held at r²SCAN's lattice, and the host's sites and the distances between them are r²SCAN's. At each charge r²SCAN relaxed many starts in the small cell (sites, bonds made or broken, spins and random moves), and the best of those in the main cell. HSE06 then relaxed the best few at the charges that might be stable, with further starts where a carrier might settle on one atom. PBE0, whose gap is wider, relaxed HSE06's lowest states again. Charged cells have Kumagai and Oba's correction (Phys. Rev. B 89, 195205), by our own code, with the static permittivity. Band edges are the perfect crystal's in the same functional, a hybrid's from a coarse mesh plus r²SCAN's change to a fine one, and they aren't shifted to the measured gap. As a check of the size, r²SCAN's lowest structures were relaxed again in the large cell. There is no spin–orbit coupling, dispersion term or vibrational energy. Each run's spin is collinear and fixed. Open shells with no net spin were tried only on dangling bonds in a covalent crystal, or where some moments had turned over by themselves. Holes on separate anions were mostly tried only with parallel spins, so their net spin is undecided.", "known_error": "Against 60 measured levels of pairs, most of them in Si and none a deep one in an oxide, this method's HSE06 missed by 0.09 eV on average and by at most 0.42, so close levels or spins may be in the wrong order, and 14 of the 60 came out metastable or at or beyond a band's edge. Against 18 measured binding energies HSE06 missed by 0.21 eV on average and by at most 0.74, nearly always binding too strongly. Other functionals' values weren't checked against measurements. Levels in wide-gap oxides and nitrides are probably less sure, since they move with the share of exact exchange. The large cell moved about 95% of r²SCAN's levels and bindings by 0.09 eV or less, though it tends to move a layered host's further. Searching 61 defects again, with three times the random moves, found a lower state in HSE06 for 5 of them, by 0.2 to 0.5 eV, and at 7 of 183 stable charges.", "definitions": "The two parts are nearest neighbours of their kinds of site, and an interstitial lies beside its partner or on an atom beside it. A binding energy is the separate parts' energy less the pair's, so it's positive where they attract. At a fixed charge the parts share it in the cheapest way that their counted states allow, which may leave a hole (h⁺) or an electron (e⁻) to the crystal. At a given Fermi level each has its own stable charge, and electrons come and go at that level. A neutral defect is the lowest of its neutral state and its charged ones with their carriers given to the crystal, at the band's edge or self-trapped. Each charge has the lowest sites, shape and spin that were found for it, so a level may join states on unlike sites. Levels are thermodynamic. Stable charges, structures and unlabelled values are HSE06's. A level at or just beyond an edge is of a localised state, and may lie inside the real gap, above all where HSE06's is too narrow. Another functional's values are for the same charges, from its own valence band, and may lie outside its own gap. They're left out where no such state was obtained in it, or its lowest isn't counted. A state isn't counted if a carrier has over 30% of its weight spread on the far half of the atoms, so shallow, hydrogen-like levels are missing, and such a donor or acceptor shows as charged across the gap. Nor is one in which the host breaks down at an extreme charge, by joining its anions with more holes than the parts bring or by further atoms leaving their sites, though most that have a milder charge's shape do count, as do most pairs with v_O at +2. Such states weren't searched in full. A state's energy is its cell's less the perfect cell's, with its electrons exchanged at the valence band's top and no reservoir for its atoms. Its nearest atoms are in Å from its middle. An atom's moment is the spin in its share of the cell, which can be a neighbour's dangling bond's. A small v is a vacancy.", "notes_with_values_in_HSE06_unless_they_name_another_method": ["Some of these results are doubtful; see the notes after them."], "band_gap_eV": {"HSE06": 9.45, "PBE0": 10.22, "r2SCAN": 8.03}, "binding_energies": {"at_fixed_charge": [{"reaction": "Na_Ca(0) + Na_Ca(+1) → Na_Ca–Na_Ca(+1)", "binding_eV": {"HSE06": 0.43, "PBE0": 0.43}}, {"reaction": "Na_Ca(0) + Na_Ca(0) → Na_Ca–Na_Ca(0)", "binding_eV": {"HSE06": 0.44, "PBE0": 0.44, "r2SCAN": 0.17, "r2SCAN_in_the_large_cell": 0.15}}, {"reaction": "Na_Ca(-1) + Na_Ca(0) → Na_Ca–Na_Ca(-1)", "binding_eV": {"HSE06": 0.33, "PBE0": 0.33, "r2SCAN": 0.23, "r2SCAN_in_the_large_cell": 0.22}}, {"reaction": "Na_Ca(-1) + Na_Ca(-1) → Na_Ca–Na_Ca(-2)", "binding_eV": {"HSE06": -0.52, "PBE0": -0.52, "r2SCAN": -0.53, "r2SCAN_in_the_large_cell": -0.53}}], "by_fermi_level_in_HSE06": [{"fermi_level": "the host's own trapped hole's", "reaction": "Na_Ca(+1) + Na_Ca(+1) + e⁻ → Na_Ca–Na_Ca(+1)", "binding_eV": {"HSE06": 0.14}}, {"fermi_level": "mid-gap", "reaction": "Na_Ca(-1) + Na_Ca(-1) → Na_Ca–Na_Ca(-2)", "binding_eV": {"HSE06": -0.52}}, {"fermi_level": "the conduction band's bottom", "reaction": "Na_Ca(-1) + Na_Ca(-1) → Na_Ca–Na_Ca(-2)", "binding_eV": {"HSE06": -0.52}}], "between_neutral_defects_in_HSE06": {"binding_eV": {"HSE06": 0.44}, "with_their_carriers_in_the_crystal": []}}, "stable_charges_in_HSE06": [1, 0, -1, -2], "charge_transition_levels": [{"transition": "(+1/0)", "above_valence_band_eV": {"HSE06": 0.67, "PBE0": 1.06}, "below_conduction_band_in_HSE06_eV": 8.78}, {"transition": "(0/-1)", "above_valence_band_eV": {"HSE06": 1.31, "PBE0": 1.71, "r2SCAN": 0.29, "r2SCAN_in_the_large_cell": 0.26}, "below_conduction_band_in_HSE06_eV": 8.14}, {"transition": "(-1/-2)", "above_valence_band_eV": {"HSE06": 2.05, "PBE0": 2.44, "r2SCAN": 1.1, "r2SCAN_in_the_large_cell": 1.08}, "below_conduction_band_in_HSE06_eV": 7.4}], "parts_alone": {"Na_Ca": {"stable_charges_in_HSE06": [1, 0, -1], "charge_transition_levels": [{"transition": "(+1/0)", "above_valence_band_eV": {"HSE06": 0.68, "PBE0": 1.07, "r2SCAN": -0.22, "r2SCAN_in_the_large_cell": -0.19}, "below_conduction_band_in_HSE06_eV": 8.77}, {"transition": "(0/-1)", "above_valence_band_eV": {"HSE06": 1.2, "PBE0": 1.6, "r2SCAN": 0.35, "r2SCAN_in_the_large_cell": 0.33}, "below_conduction_band_in_HSE06_eV": 8.25}]}}, "states": [{"method": "HSE06", "charge": 1, "stable_for_fermi_levels_eV": [0.0, 0.67], "net_spin_μB": 1, "structure": "One Na lies 0.30 Å from an 8-fold site of Ca, with 8 F at 2.24 to 2.88 Å. One Na lies 0.37 Å from an 8-fold site of Ca, with 8 F at 2.21 to 2.54 Å. Those two atoms are 4.17 Å apart. Its largest moments, in μB, are 0.56 on F, 0.54 on F, -0.51 on F, -0.48 on F, 0.45 on F and 0.44 on F. With opposed moments it may be a broken-symmetry stand-in, in which case the true spin state and the gaps to other spins may differ.", "energy_eV": {"HSE06": 676.357}, "of_which_Kumagai_Oba_correction_eV": -0.001, "nearest_atoms": ["Na 1.39 -1.53 -0.22", "Na -1.39 1.53 0.22", "F -2.65 0.05 1.28", "F 2.76 -2.70 -1.57", "F -2.82 2.91 1.27", "F 0.02 2.88 1.33", "F -0.67 0.11 -1.37", "F -2.24 2.80 -1.46", "F -0.07 -2.64 -1.59", "F 0.51 0.11 1.10", "F 2.76 -2.66 1.27", "F -0.07 -2.63 1.26", "F -0.30 2.79 -1.47", "F 2.55 0.12 -1.54", "F 2.44 0.10 1.24", "F -2.60 0.14 -1.51"], "next_state_found": {"method": "HSE06", "higher_by_eV": {"HSE06": 0.01}, "net_spin_μB": 3, "structure": "One Na lies 0.31 Å from an 8-fold site of Ca, with 8 F at 2.24 to 2.77 Å. One Na lies 0.31 Å from an 8-fold site of Ca, with 8 F at 2.19 to 2.46 Å. Those two atoms are 3.99 Å apart. Its largest moments, in μB, are 0.54 on F, 0.52 on F, 0.51 on F, 0.48 on F, 0.47 on F and 0.46 on F."}}, {"method": "HSE06", "charge": 0, "stable_for_fermi_levels_eV": [0.67, 1.31], "net_spin_μB": 2, "structure": "One Na lies 0.31 Å from an 8-fold site of Ca, with 8 F at 2.24 to 2.85 Å. One Na lies 0.31 Å from an 8-fold site of Ca, with 8 F at 2.24 to 2.85 Å. Those two atoms are 4.38 Å apart. Its largest moments, in μB, are 0.56 on F, 0.56 on F, 0.43 on F and 0.43 on F.", "energy_eV": {"HSE06": 677.028}, "of_which_Kumagai_Oba_correction_eV": 0, "nearest_atoms": ["Na 1.44 -1.65 -0.09", "Na -1.44 1.65 0.09", "F 2.79 -2.82 -1.43", "F -2.79 2.82 1.43", "F 0.61 0.01 1.21", "F -0.61 -0.01 -1.21", "F 0.03 2.76 1.46", "F -0.03 -2.76 -1.46", "F -2.79 2.77 -1.40", "F 2.79 -2.77 1.40", "F 0.05 2.72 -1.38", "F -0.05 -2.72 1.38", "F -2.60 -0.01 1.38", "F 2.60 0.01 -1.38", "F -2.54 0.01 -1.39", "F 2.54 -0.01 1.39"], "next_state_found": {"method": "HSE06", "higher_by_eV": {"HSE06": 0.04}, "net_spin_μB": 0, "structure": "One F lies between the sites, with 1 F at 1.41 Å and 1 Na at 2.21 Å. One F lies between the sites, with 1 F at 1.41 Å and 1 Na at 2.21 Å. One Na lies 0.49 Å from an 8-fold site of Ca, with 8 F at 2.16 to 2.78 Å. One Na lies 0.49 Å from an 8-fold site of Ca, with 8 F at 2.16 to 2.78 Å. A 4-fold site of F is empty, 1.85 Å from the F, 1.11 Å from the F and 2.79 Å from the Na. A 4-fold site of F is empty, 1.12 Å from the F, 1.86 Å from the F and 2.74 Å from the Na. The two empty sites are 2.72 Å apart."}}, {"method": "HSE06", "charge": -1, "stable_for_fermi_levels_eV": [1.31, 2.05], "net_spin_μB": 1, "structure": "One Na lies on an 8-fold site of Ca, with 8 F at 2.30 to 2.46 Å. One Na lies on an 8-fold site of Ca, with 8 F at 2.30 to 2.45 Å. Those two atoms are 4.26 Å apart. Its largest moments, in μB, are 0.50 on F and 0.49 on F.", "energy_eV": {"HSE06": 678.338}, "of_which_Kumagai_Oba_correction_eV": 0.406, "nearest_atoms": ["Na 1.50 -1.51 0.00", "Na -1.50 1.51 0.00", "F -2.79 2.79 -1.41", "F 2.79 -2.79 1.41", "F 2.79 -2.80 -1.41", "F -2.79 2.79 1.41", "F 0.01 0.00 0.95", "F -0.01 0.00 -0.99", "F 0.04 2.76 -1.41", "F 2.75 0.03 -1.41", "F -0.04 -2.76 -1.41", "F -0.04 -2.75 1.42", "F 0.04 2.75 1.42", "F -2.75 -0.03 1.41", "F -2.76 -0.04 -1.43", "F 2.76 0.04 1.44"], "next_state_found": {"method": "HSE06", "higher_by_eV": {"HSE06": 0.18}, "net_spin_μB": 1, "structure": "One Na lies on an 8-fold site of Ca, with 8 F at 2.27 to 2.49 Å. One Na lies on an 8-fold site of Ca, with 8 F at 2.35 to 2.82 Å. Those two atoms are 3.99 Å apart. Its largest moments, in μB, are 0.55 on F and 0.44 on F."}}, {"method": "HSE06", "charge": -2, "stable_for_fermi_levels_eV": [2.05, 9.45], "net_spin_μB": 0, "structure": "One Na lies on an 8-fold site of Ca, with 8 F at 2.35 to 2.50 Å. One Na lies on an 8-fold site of Ca, with 8 F at 2.35 to 2.50 Å. Those two atoms are 3.72 Å apart.", "energy_eV": {"HSE06": 680.386}, "of_which_Kumagai_Oba_correction_eV": 1.264, "nearest_atoms": ["Na 1.32 -1.31 0.00", "Na -1.32 1.31 0.00", "F 0.00 0.00 1.45", "F 0.00 0.00 -1.45", "F -2.79 -0.05 -1.40", "F 2.80 0.05 1.40", "F -0.05 -2.79 -1.40", "F 2.80 0.05 -1.41", "F -2.79 -0.05 1.42", "F 0.05 2.79 1.41", "F -0.05 -2.79 1.42", "F 0.06 2.80 -1.41", "F -2.76 2.77 -1.40", "F 2.77 -2.77 1.41", "F 2.77 -2.77 -1.41", "F -2.77 2.77 1.41"]}], "search": {"charges_tried": [-4, -3, -2, -1, 0, 1, 2], "r2SCAN_relaxations_in_the_small_cell": 318, "r2SCAN_relaxations_in_the_main_cell": 40, "HSE06_relaxations": 46}, "host_crystal": {"lattice": "relaxed in r²SCAN", "primitive_cell_Å": ["2.7193 -2.7193 0.0000", "-2.7193 0.0000 -2.7193", "2.7193 2.7193 0.0000"], "atoms_Å": ["Ca 0.0000 0.0000 0.0000", "F 1.3596 -1.3596 -1.3596", "F 1.3596 1.3596 -1.3596"], "static_permittivity_in_r2SCAN_xx_yy_zz": [7.2, 7.2, 7.2], "supercells": {"small": {"atoms": 72, "nearest_image_Å": 10.2}, "main": {"atoms": 120, "nearest_image_Å": 12.8, "matrix": [[-4, -3, -1], [-2, 2, 1], [-2, -3, -4]], "k_point": [0.23, -0.23, 0.25]}, "large": {"atoms": 240, "nearest_image_Å": 16.3}}}, "notes_on_the_results": {"notes_with_values_in_HSE06_unless_they_name_another_method": ["Na_Ca–Na_Ca(+1) has another spin within 0.1 eV, so its spin is undecided.", "Na_Ca–Na_Ca(0) has another spin within 0.1 eV, so its spin is undecided.", "In HSE06 the host traps a hole by itself, 0.40 eV from the band's edge, so a further one that a defect holds no more than 0.05 eV deeper isn't counted."]}, "run_times": ["search of many r²SCAN relaxations, four at a time, in the small cell, 8 runs (72 atoms): 386 to 2,355 s each on 16 vCPUs (AMD EPYC, Intel Xeon).", "r²SCAN relaxation, in the main cell, 41 runs: 36 to 272 s each on 8 vCPUs (AMD EPYC).", "HSE06 band edges, in the primitive cell (3 atoms): 7 s on 32 vCPUs (AMD EPYC).", "r²SCAN band edges, in the primitive cell, 2 runs (3 atoms): 5 to 17 s each on 32 vCPUs (AMD EPYC).", "HSE06 relaxation, in the main cell, 47 runs: 5 to 26 s each on one H100.", "r²SCAN relaxation, in the large cell, 6 runs: 4 to 9 s each on one H100.", "PBE0 relaxation, in the main cell, 6 runs: 5 to 7 s each on one H100.", "PBE0 band edges, in the primitive cell (3 atoms): 6 s on 32 vCPUs (AMD EPYC)."]}